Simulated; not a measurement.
{"formula": "Au3NbTe4", "space_group": "P-43m", "property": "point defect", "of": {"defect": "interstitial Nb"}, "method": {"name": "DD-RSH-CAM supercell at one k-point, with the atoms held where r²SCAN+rVV10 left them after a search in PBEsol, and corrected for its size", "program": "VASP 6.6.1, with our DFT code for the band gap and the permittivities, and pydefect 0.10.1 for the correction"}, "notes": ["Charges from +3 to −1 were calculated, in a supercell of 48 atoms whose images lie 10.8 Å apart. There, at one mean-value k-point, away from Γ, VASP relaxed 15 defect structures with PBEsol, and then, with r²SCAN+rVV10, the best at each charge that the defect held. A relaxation stops, often at its first step in the second functional, once it is predicted to gain under 4 meV more in the first or 8 meV in the second, and that gain is counted. One that runs out of steps may have up to 50 meV left. The size correction (after Kumagai and Oba) uses a static permittivity of 11.1.", "VASP then ran DD-RSH-CAM on five of the defect's structures and on the perfect cell, with the atoms held. Those are the states that were stable in r²SCAN or might become so, with any other spin that lay lowest in PBEsol but that neither of the two could hold, and the hybrid hasn't tested any other charge. The valence-band top is the perfect cell's highest level, moved by r²SCAN's step from its k-point to the true top, and the gap of 1.7 eV is DD-RSH-CAM's by our DFT code. These values leave out spin–orbit coupling, which narrows the ground state's gap by 0.09 eV. DD-RSH-CAM's share of exact exchange falls from 100% at short range to 10% at long range, which is the inverse of the crystal's electronic permittivity, and is half way between at 0.4 Å. Where a band edge is made of d levels whose shell isn't full, DD-RSH-CAM's gap can be far too wide: by 1 to 3 eV in the monoxides from MnO to NiO (Liu et al., 2020, J. Phys.: Condens. Matter 32, 015502). In our tests it is 0.7 eV too wide in TiO₂, whose shell is empty, and in LiCoO₂, whose cobalt has no moment, it is 6.5 eV where HSE06 gives 4.2.", "Each charge's spin was chosen at a k-point that splits degenerate levels, and in PBEsol unless another came close there, so a higher one may be the true one. Only its likeliest places were calculated, so a lower one may have been missed. Only the nearest neighbours are listed, so longer bonds may be left out.", "The remaining notes are on the crystal's structure and ground state.", "Without spin–orbit coupling, a narrow gap in r²SCAN+rVV10 of a compound of Sb, Te, Hg or Tl can be too wide as well as too narrow."], "caution": "Some of these results are doubtful; see the notes after them.", "values": {"host_band_gap_eV": 1.66, "stable_charges": [2, 1, 0, -1], "transition_levels": [{"charges": "+2/+1", "above_valence_band_eV": 0.14, "below_conduction_band_eV": 1.53}, {"charges": "+1/0", "above_valence_band_eV": 1.12, "below_conduction_band_eV": 0.54}, {"charges": "0/-1", "above_valence_band_eV": 1.33, "below_conduction_band_eV": 0.34}]}, "structure": {"cell": {"a": 6.209}, "sites": [["Au", "3c", 0, 0.5, 0.5], ["Nb", "1b", 0.5, 0.5, 0.5], ["Te", "4e", 0.2462, 0.2462, 0.2462]], "relaxed_in": "r²SCAN+rVV10", "starting_structure": "a calculated one from the Alexandria database"}, "ground_state": {"method": "r²SCAN+rVV10", "program": "our DFT code", "energy_above_hull_meV_per_atom": 1, "magnetic_order": "none"}, "notes_on_the_results": {"notes": ["As the Fermi level rises through the gap, the defect's charge goes from +2 to +1, then 0, then −1. (+2/+1) lies 0.14 eV above the valence-band top and 1.53 eV below the conduction-band bottom. (+1/0) lies 1.12 eV above the valence-band top and 0.54 eV below the conduction-band bottom. (0/−1) lies 1.33 eV above the valence-band top and 0.34 eV below the conduction-band bottom.", "Counting from the valence-band top, the study from r²SCAN+rVV10's energies, in HSE06's gap of 1.6 eV, has (+2/+1) at 0.18 eV; (+1/0) at 0.94 eV; (0/−1) at 1.11 eV. That puts (+2/+1) 1.39 eV, (+1/0) 0.64 eV and (0/−1) 0.46 eV below HSE06's conduction-band bottom.", "At a charge of +2, with one unpaired electron and 63% of the atoms' spin on one Nb, it has 1 Nb at 2.78 Å, 3 Au at 2.84 Å and 6 Te at 3.04 to 3.13 Å. At a charge of +1, with two unpaired electrons and 58% of the atoms' spin on one Nb, it has 1 Nb at 2.77 Å, 3 Au at 2.89 Å and 6 Te at 3.03 to 3.13 Å. At a charge of 0, with one unpaired electron and 60% of the atoms' spin on one Nb, it has 1 Nb at 2.72 Å, 3 Au at 2.92 Å and 6 Te at 2.97 to 3.12 Å. At a charge of −1, it has 1 Nb at 2.64 Å, 3 Au at 2.94 to 2.98 Å and 6 Te at 2.97 to 3.09 Å.", "At a charge of −1, DD-RSH-CAM leaves a force of 0.8 eV/Å, net of any in the perfect cell, on an atom, so that state might gain up to some tenths of an eV by relaxing.", "Where Nb has a partly filled d or f shell, its levels are less sure, since its structures and spins come from semilocal functionals, and a hybrid too can misplace such a shell. That near the valence-band top, and at so high a charge, (+2/+1) may not lie in the gap at all, given the error of the correction for the cell's size.", "The charge 0 is stable by only 0.10 eV, which is within this method's error, so it may not be stable at all."], "on_the_method": {"known_error": "This sort of defect wasn't checked systematically, but donors' levels deeper than 0.1 eV were 0.4 eV from measured ones on average, and anion vacancies' 0.2 eV."}}, "run_times": {"this_property": ["Our DFT code, r²SCAN DFPT permittivity and Born charges with their ground state (8 atoms, 5×5×5 k-mesh, further k-points of its own for the field's response): 20 s on 16 vCPUs (AMD EPYC).", "Our DFT code, RPA@r²SCAN dielectric matrix at one q-point with its ground state (8 atoms, 4 k-points, 998 empty bands, 150 eV screening cutoff): 18 s on 16 vCPUs (Intel Xeon).", "Our DFT code, DD-RSH-CAM single point (8 atoms, 54 k-points): 55 s on 16 vCPUs (Intel Xeon).", "Our DFT code, DD-RSH-CAM's screened stand-in single point with band energies (8 atoms, 54 k-points, bands at 4 k-points): 2.2 min on 16 vCPUs (Intel Xeon).", "Our DFT code, r²SCAN single point, 2 runs (8 atoms): 8 s (54 k-points) and 11 s (256 k-points) on 4 vCPUs (AMD EPYC).", "Our DFT code, r²SCAN single point with band energies, 2 runs (8 atoms, 54 k-points): 11 s (bands at 14 k-points) and 13 s (bands at 19 k-points) on 4 vCPUs (AMD EPYC).", "Our DFT code, HSE06 single point with band energies (8 atoms, 54 k-points, bands at 4 k-points): 65 s on 16 vCPUs (AMD EPYC).", "Our DFT code, r²SCAN single point with band energies (8 atoms, 5×5×5 k-mesh, bands at 4 k-points): 12 s on 4 vCPUs (AMD EPYC).", "Our DFT code, r²SCAN DFPT Γ-point phonons, permittivity and Born charges with their ground state (8 atoms, 5×5×5 k-mesh, further k-points of its own for the field's response): 48 s on 16 vCPUs (AMD EPYC).", "pydefect, finite-size charge corrections, 21 runs: 1 to 3 s each on 4 vCPUs (AMD EPYC), summing to 45 s.", "Its runs, timed or not, include those on the perfect crystal, and the semilocal search for the defect's structures."]}}